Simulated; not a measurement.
{"formula": "SrPrIO6", "space_group": "P-31c", "property": "effective masses", "method": {"name": "r²SCAN without spin–orbit coupling or phonons, as the bare bands' conductivity masses, averaged over each edge's carriers at 300 K", "program": "Our DFT code and BoltzTraP2 26.3.1"}, "notes": ["A carrier's mass is the harmonic mean over directions.", "The distance to the next band is the least at one k-point, among the states within 0.1 eV of the edge.", "Real 4f levels, which are left out, can lie within the gap, and then take the place of a band edge.", "The remaining notes are on the crystal's structure and ground state.", "Pr is calculated as trivalent, with its 4f electrons held in the core, so their moment and levels are left out. Its PAW file is pslibrary's, regenerated with an added f projector that was set by agreement with VASP.", "Pr's filled 4f level can really lie above the anions' bands, and narrow the gap greatly.", "The gap in r²SCAN is usually too narrow, unless a real 4f level lies inside it.", "The ground state's values with spin–orbit coupling are our DFT code's without it, plus the changes that VASP finds in r²SCAN, since our DFT code can't add it with our PAW files that hold 4f electrons in the core."], "caution": "Some of these results are doubtful; see the notes after them.", "values": {"electron_mass_mₑ": 0.72, "electron_masses_by_direction_mₑ": {"in the ab plane": 0.69, "along c": 0.79}, "electron_density_of_states_mass_mₑ": 0.68, "effective_density_of_conduction_states_at_300_K_per_cm3": 1.4e+19, "conduction_bottom_at": "Γ", "distance_to_the_next_conduction_band_eV": 0.44, "hole_mass_mₑ": 6.3, "hole_masses_by_direction_mₑ": {"in the ab plane": 7.1, "along c": 5.1}, "hole_density_of_states_mass_mₑ": 8.5, "effective_density_of_valence_states_at_300_K_per_cm3": 6.2e+20, "valence_top_at": "Γ", "distance_to_the_next_valence_band_eV": 0.0}, "structure": {"cell": {"a": 5.844, "c": 9.6}, "sites": [["Sr", "2b", 0, 0, 0], ["Pr", "2c", "1/3", "2/3", 0.25], ["I", "2d", "2/3", "1/3", 0.25], ["O", "12i", 0.0656, 0.4018, 0.639]], "relaxed_in": "r²SCAN", "starting_structure": "a calculated one from the Alexandria database"}, "ground_state": {"method": "r²SCAN", "program": "our DFT code", "energy_above_hull_meV_per_atom": 76, "magnetic_order_without_4f_moments": "none"}, "notes_on_the_results": {"on_the_method": {"known_error": "We have no test on bands as narrow as its holes', whose masses depend strongly on the functional, and whose real carriers often hop as small polarons."}}, "run_times": {"this_property": ["Our DFT code, r²SCAN single point with band energies (18 atoms, 48 k-points, bands at 32 k-points): 31 s on 4 vCPUs (Intel Xeon).", "Our DFT code, r²SCAN single point with band energies, 4 runs (18 atoms, 48 k-points): from 7 s (bands at 38 k-points) to 32 s (bands at 320 k-points) on 16 vCPUs (Intel Xeon), summing to 87 s.", "BoltzTraP2, band interpolation and Boltzmann transport (18 atoms, 8 bands, 213 irreducible k-points): 5 s on 4 vCPUs (AMD EPYC).", "Together these used 26 vCPU-minutes."]}}